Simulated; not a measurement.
{"formula": "CrOF", "space_group": "Cmcm", "property": "phonon spectrum", "method": {"name": "harmonic phonons by finite displacements in r²SCAN+U+rVV10", "program": "Our DFT code for the forces and phonopy 4.13 for the interpolation, with our own scripts for the force constants and sums", "known_error": "In our tests of r²SCAN, 11 of 136 crystals with a measured structure had an imaginary mode, and in 7 crystals whose lowest mode was at 20i to 73i cm⁻¹, VASP's lay within 9 cm⁻¹ of it."}, "notes": ["The force constants are from frozen waves at 9 distinct wavevectors, on a superlattice that is at least 7 Å across.", "The LO–TO splitting is from Born charges and ε∞ found by perturbation theory in our DFT code with PBEsol+U, on the crystal as relaxed in PBEsol+U, with a U of 2.8 eV on Cr, so the longitudinal modes and the highest frequency are less sure than the rest.", "The optical frequencies at Γ are without the shift of the longitudinal modes.", "The zone's boundary is listed only where a wave doubles the cell.", "A negative frequency is an imaginary one.", "Wavevectors q are in the reciprocal axes of the conventional cell. After ≡ comes the shortest equivalent one.", "The remaining notes are on the crystal's structure and ground state.", "In our tests on oxides, the gap in r²SCAN with a U missed measured ones by 0.5 eV on average, and was about as often too wide as too narrow.", "r²SCAN+U+rVV10 can choose the wrong magnetic order, or give one to a crystal that really has none."], "caution": "Some of these results are doubtful; see the notes after them.", "structure": {"cell": {"a": 3.878, "b": 13.027, "c": 2.985}, "sites": [["Cr", "4c", 0, 0.1842, 0.25], ["O", "4c", 0, 0.7143, 0.25], ["F", "4c", 0, 0.9103, 0.25]], "relaxed_in": "r²SCAN+U+rVV10 (U = 1 eV on Cr)", "starting_structure": "a calculated one from the Alexandria database"}, "values": {"has_imaginary_modes": true, "most_imaginary_frequency_cm-1": -21, "most_imaginary_at": "q = (1, 0, 0) ≡ (0, 1, 0)", "highest_frequency_cm-1": 723, "optical_frequencies_at_gamma_cm-1": [142, 200, 214, 263, 335, 427, 447, 476, 493, 499, 514, 526, 566, 607, 639], "highest_longitudinal_frequency_at_gamma_cm-1": 705, "frequencies_at_zone_boundary_cm-1": {"q = (1, 0, 0) ≡ (0, 1, 0)": [-21, 43, 53, 150, 193, 207, 252, 335, 435, 439, 477, 499, 513, 523, 526, 558, 639, 656], "q = (1/2, 1/2, 0)": [111, 111, 168, 174, 196, 197, 376, 378, 436, 443, 466, 466, 495, 508, 542, 564, 697, 700], "q = (1/2, 1/2, 1/2)": [174, 174, 254, 254, 309, 309, 388, 388, 430, 430, 455, 455, 482, 482, 540, 540, 685, 685], "q = (0, 0, 1/2)": [176, 176, 226, 226, 249, 249, 356, 356, 436, 436, 456, 456, 530, 530, 578, 578, 581, 581], "q = (1, 0, 1/2) ≡ (0, 1, 1/2)": [176, 176, 225, 225, 249, 249, 352, 352, 434, 434, 468, 468, 531, 531, 575, 575, 578, 578]}, "dispersion_cm-1": {"(ζ, 0, 0)": {"ζ = 0": [0, 0, 0, 142, 200, 214, 263, 335, 427, 447, 476, 493, 499, 514, 566, 607, 639, 705], "ζ = 1/6*": [-35, 65, 112, 152, 211, 223, 258, 356, 428, 447, 473, 491, 493, 512, 557, 584, 659, 719], "ζ = 1/4*": [-19, 95, 135, 160, 207, 236, 274, 374, 429, 448, 470, 484, 494, 509, 554, 569, 670, 723], "ζ = 1/2*": [105, 117, 168, 175, 191, 202, 375, 380, 436, 443, 466, 466, 495, 508, 541, 564, 698, 700], "ζ = 3/4*": [49, 105, 128, 171, 201, 229, 265, 378, 437, 440, 471, 484, 498, 518, 528, 588, 678, 703], "ζ = 1": [-21, 43, 53, 150, 193, 207, 252, 335, 435, 439, 477, 499, 513, 523, 526, 558, 639, 656]}, "(0, ζ, 0)": {"ζ = 0": [0, 0, 0, 142, 200, 214, 263, 335, 427, 447, 476, 499, 510, 514, 526, 566, 639, 642], "ζ = 1/4*": [-8, 16, 20, 143, 199, 213, 261, 335, 428, 446, 477, 499, 512, 514, 526, 565, 639, 644], "ζ = 1/2*": [-15, 30, 38, 146, 197, 211, 257, 335, 430, 444, 477, 499, 514, 517, 526, 562, 639, 649], "ζ = 3/4*": [-19, 39, 49, 149, 194, 208, 253, 335, 433, 442, 477, 499, 513, 521, 526, 559, 639, 654], "ζ = 1": [-21, 43, 53, 150, 193, 207, 252, 335, 435, 439, 477, 499, 513, 523, 526, 558, 639, 656]}, "(0, 0, ζ)": {"ζ = 0": [0, 0, 0, 142, 200, 214, 263, 335, 436, 447, 493, 499, 514, 526, 566, 607, 639, 664], "ζ = 1/8*": [43, 61, 118, 146, 203, 242, 260, 329, 440, 454, 492, 507, 508, 529, 554, 594, 635, 663], "ζ = 1/4": [105, 117, 158, 210, 214, 269, 295, 311, 443, 455, 482, 497, 523, 536, 539, 560, 621, 651], "ζ = 3/8*": [160, 170, 174, 222, 242, 283, 326, 338, 442, 444, 446, 494, 529, 532, 545, 556, 601, 623], "ζ = 1/2": [176, 176, 226, 226, 249, 249, 356, 356, 436, 436, 456, 456, 530, 530, 578, 578, 581, 581]}}, "density_of_states": {"bin_width_cm-1": 40, "percent_of_modes": [1, 2, 2, 5, 9, 7, 6, 5, 4, 4, 5, 13, 15, 10, 2, 3, 4, 4, 0], "percent_imaginary": 0.1}, "mean_frequency_cm-1": null, "zero_point_energy_meV_per_atom": null, "vibrational_entropy_J_per_K_mol_atoms": null, "isochoric_heat_capacity_J_per_K_mol_atoms": null}, "ground_state": {"method": "r²SCAN+U+rVV10", "program": "our DFT code", "energy_above_hull_meV_per_atom": 72, "magnetic_order": "ferromagnetic", "kind_of_order_is_decided_in_this_method": false}, "notes_on_the_results": {"notes": ["There are imaginary modes at 1 of the 9 wavevectors that were calculated. The lowest calculated mode is 21i cm⁻¹ at the zone-boundary point q = (1, 0, 0) ≡ (0, 1, 0). It has 58% of its kinetic energy on Cr, 24% on F and 18% on O, and moves the atoms mostly along a. So the crystal would probably distort at 0 K, unless zero-point motion prevents it. Heat can make such a structure stable, which harmonic phonons can't show. The interpolation between the waves goes down to 35i cm⁻¹, which may be its own error.", "The sums over the modes don't count as values, since they need every mode to be real. With every imaginary mode, which is 0.1% of all, taken as a real one of the same size, the sums over the zone give a mean frequency of 394 cm⁻¹, a zero-point energy of 73.4 meV per atom, and at 298 K an entropy of 16.1 and a heat capacity of 18.2 J/(K·mol of atoms). The lowest gap in the spectrum runs from 393 to 427 cm⁻¹.", "The forces are those of its calculated ferromagnetic order at 0 K.", "The dispersion's lines are in the reciprocal axes of the conventional cell, and run from Γ up to the wave that doubles the primitive cell. A point with * is interpolated, which is least sure for the lowest branches, and can make a real mode imaginary. At ζ = 0 the longitudinal modes have their shift for that direction. On a superlattice under 10 Å across, a low mode with * can be off by half or more, as one was in our test of HfVGe. A mode with * that lies below the lowest calculated one may be the interpolation's own error. Here the interpolation may well make the lowest modes too soft.", "The remaining notes are on the crystal's structure and ground state.", "Another structure of this formula, one from the Materials Project in space group Pmmn, lies 29 meV per atom below the crystal.", "The magnetic order is undecided, since the lowest states are too close to rank with confidence."]}, "run_times": {"this_property": ["Our DFT code, r²SCAN+U+rVV10 single point (6 atoms, 384 k-points, spin-polarised): 22 s on 4 vCPUs (AMD EPYC).", "Our DFT code, r²SCAN+U+rVV10 single point, 37 runs (spin-polarised): from 11 s (6 atoms, 384 k-points) to 46 s (24 atoms, 96 k-points) on 16 vCPUs (AMD EPYC), summing to 14 min.", "Our DFT code, PBEsol+U single point (6 atoms, 120 k-points, spin-polarised): 7 s on 4 vCPUs (AMD EPYC).", "Our DFT code, PBEsol+U relaxation, 3 runs (6 atoms, spin-polarised): from 10 s (120 k-points, 2 steps) to 17 s (120 k-points, 10 steps) on 4 vCPUs (AMD EPYC), summing to 43 s.", "Our DFT code, PBEsol+U single point with band energies, 2 runs (6 atoms, 448 k-points, spin-polarised): 12 s (bands at 8 k-points) and 16 s (bands at 125 k-points) on 4 vCPUs (AMD EPYC).", "Our DFT code, PBEsol+U DFPT permittivity and Born charges with their ground state (6 atoms, 192 k-points, further k-points of its own for the field's response, spin-polarised): 19 s on 16 vCPUs (AMD EPYC).", "phonopy, phonon spectrum and thermal properties from given force constants (6 atoms): 3 s on 4 vCPUs (AMD EPYC).", "phonopy, phonon density of states from given force constants (6 atoms): 2 s on 4 vCPUs (AMD EPYC).", "phonopy, phonon dispersion from given force constants (6 atoms): 1 s on 4 vCPUs (AMD EPYC).", "Together these used 4.0 vCPU-hours."]}}